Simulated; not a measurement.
{"formula": "Y2PtAl6", "space_group": "P-3m1", "property": "orbital make-up of the electronic states", "method": {"name": "r²SCAN, with Löwdin's projections of the states", "program": "our DFT code", "known_error": "In our tests on 61 crystals, our DFT code and VASP agreed within 0.05 eV on a centre and 1 point on a share nine times in ten, but another choice of orbitals often changes a share by 10 to 60% of itself, and typically moves a centre by 0.1 eV, or by 0.3 for an early metal's d and 0.7 for a metal's p."}, "notes": ["Our DFT code projects the states on free atoms' orbitals, made orthogonal by Löwdin's method, and our own script averages over energy, so counts and shares are approximate.", "A shell's centre is the mean energy of the middle 80% of its filled states, over all its element's atoms, and its marks are the means around their 10% and 90% points. Its count includes its share of the bonds, so a formally empty shell has one too.", "Energies are from the Fermi level, and states are counted down to −12 eV, or −17 for Y 4d and Al 3p. A shell may have gaps between its marks, so its centre is a mean and needn't be a level. Weight in a distant band can pull a mark far out, and the centre too.", "Densities of states are of both spins, and are converged to about 5%, except beside narrow peaks and in dips. Those at the Fermi level are averaged over about 0.1 eV, so beside a steep edge they take in its tail.", "The rest of the states lies in shells that aren't named, such as most elements' outer s, or in no orbital, as between the atoms. Most metals' empty p shells aren't projected on, so their neighbours' counts and shares take in part of that weight.", "The d shell of Y is wide enough to take in part of the neighbours' states, so its weight in the filled states and at the Fermi level can be too high.", "These states are calculated without spin–orbit coupling, which would split Pt 5d."], "values": {"filled_shells": {"Y 4d": {"electrons_per_atom": 2.3, "centre_eV": -2.13, "lower_mark_eV": -5.9, "upper_mark_eV": -0.3}, "Pt 5d": {"electrons_per_atom": 9.0, "centre_eV": -4.13, "lower_mark_eV": -5.5, "upper_mark_eV": -2.2}, "Al 3p": {"electrons_per_atom": 2.2, "centre_eV": -3.33, "lower_mark_eV": -7.4, "upper_mark_eV": -0.7}}, "states_at_the_fermi_level_per_eV_per_atom": 0.42, "mean_states_per_eV_per_atom_in_ranges_from_the_fermi_level": {"−1.5 to 0 eV": 0.48, "−0.3 to 0 eV": 0.51, "0 to 0.3 eV": 0.44, "0 to 1.5 eV": 0.37}, "shares_at_the_fermi_level_percent": {"Y 4d": 41, "Al 3p": 39, "Pt 5d": 8, "the rest": 12}, "states_at_the_fermi_level_per_eV_per_atom_of_its_element": {"Y 4d": 0.78, "Pt 5d": 0.3, "Al 3p": 0.25}}, "structure": {"cell": {"a": 5.763, "c": 5.913}, "sites": [["Y", "2d", "1/3", "2/3", 0.1304], ["Pt", "1a", 0, 0, 0], ["Al", "6i", 0.1718, 0.8282, 0.6777]], "relaxed_in": "r²SCAN", "starting_structure": "a calculated one from the Alexandria database"}, "ground_state": {"method": "r²SCAN", "program": "our DFT code", "energy_above_hull_meV_per_atom": 105, "magnetic_order": "none"}, "notes_on_the_results": {"notes": ["Within 1.5 eV of the Fermi level the density of states, per eV and atom and averaged over about 0.1 eV, is highest (0.68) at −0.35 eV. It stays above half of that from −2.78 to +0.33 eV, which reaches beyond those 1.5 eV. Within 1.5 eV of the Fermi level it is lowest (0.26) at +0.55 eV."]}, "run_times": {"this_property": ["Our DFT code, r²SCAN single point with density of states (9 atoms, 294 k-points, 1,859-point k-mesh for the density of states): 11 s on 16 vCPUs (AMD EPYC)."]}}